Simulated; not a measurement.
{"title": "The residual resistivity of Al3Sc (L12) with Ta on sites of Sc, 12.0 for each 100 of all its sites, which is 48% of its Sc sites", "composition, at.%": {"Sc": 13.0, "Al": 75.0, "Ta": 12.0}, "the perfect crystal": "Al3Sc (L12), Pm-3m (221)", "series": ["The residual resistivity of Al3Sc (L12) with Ta on sites of Sc", "The residual resistivity of Al3Sc (L12) with defects, about 12 for each 100 of all the crystal's sites", "The residual resistivity of aluminides with Ta on sites of the other element, about 12 for each 100 of all the crystal's sites"], "method": "The Kubo–Greenwood formula, summed by our own script on the levels and velocities of plane-wave PAW DFT in VASP 6.6.1, in r²SCAN, PBEsol and LDA, all on structures that PBEsol relaxed at 400 eV on 2×2×2 k-points. Each method has one self-consistent run on each cell, on 8 other inequivalent k-points, at 400 eV, with a Gaussian smearing of 0.1 eV and the PBE PAW datasets Al, Sc_sv and Ta. The runs have no spin, and no moments were tried. A periodic cell conducts perfectly by itself, so each one's conductivity, as a mean over directions, was summed with an added scattering rate η of 0.1 to 0.5 eV (a Lorentzian's half width), and fitted to 1/(ρ + aη) + cη. The result is the cells' mean ρ, and the extrapolation is our own. The atoms are at rest, so it leaves out phonons, as well as grain boundaries, surfaces, spin–orbit coupling and localisation beyond the cell.", "structures found by": "Three supercells of different shapes each had 52 Sc and 156 Al sites. In each, 25 random Sc atoms were replaced by Ta. Each cell was shaken and relaxed on the learned potential PET-MAD, and PBEsol then relaxed its atoms and its cell. The disorder is frozen in, and wasn't annealed. We didn't calculate whether the crystal would hold so much, or would hold it in this form, so a real film may instead have other defects, clusters or a second phase.", "our tests": "We compared about 680 of our results with about 3 defects for each 100 sites, in PBEsol, with the dilute limit by another method and program, which they needn't match exactly. In hosts with ample carriers, about 530 defects with no spin gave a median of 0.99 times that limit, with four fifths between 0.78 and 1.22 times, and all between 0.3 and 2.5. Another 70 weak scatterers, whose limit is under 5 µΩ·cm, gave 0.8 to 2.3 times, and 34 that were run with spin 0.2 to 1.9. In semimetals and other hosts with few carriers, 46 gave 0.1 to 3.3 times. That leaves out the cases that we call unresolved and ten whose guests lay in another place, and no larger amount was compared. The functionals share these errors, so their spread is no bound on them.", "lab check": "This method narrowly passed its lab check on crystals. r²SCAN (or PBEsol, for three with moments) was off by a factor of 1.32 on average, where our limit for passing is 1.35, against the measured residual resistivities of 21 crystals with 2 to 26% of vacancies or solutes. It gave 0.6 to 1.3 times the measured value, but 3.5 times for one nitride whose perfect crystal is unstable. It put in the right order all ten pairs that differ only in amount, and whose measured values differ by over 20%. None had interstitials or exchanged atoms, and none was of NiAl, TiN, Ru, Mo, Rh or Ir.", "results": {"r²SCAN": {"the residual resistivity, in µΩ·cm": 37.2, "the same from each cell alone, µΩ·cm": [37.4, 34.5, 39.8], "the same from η of 0.2 to 0.6 eV, µΩ·cm": 40.1, "the same for the perfect crystal, which should give zero, µΩ·cm": 0.2, "states at the Fermi level, per eV and atom": 0.41, "the perfect crystal's states there": 0.29}, "PBEsol": {"the residual resistivity, in µΩ·cm": 32.7, "the same from each cell alone, µΩ·cm": [32.7, 30.9, 34.4], "the same from η of 0.2 to 0.6 eV, µΩ·cm": 35.4, "the same for the perfect crystal, which should give zero, µΩ·cm": 0.3, "states at the Fermi level, per eV and atom": 0.45, "the perfect crystal's states there": 0.31}, "LDA": {"the residual resistivity, in µΩ·cm": 32.1, "the same from each cell alone, µΩ·cm": [32.1, 30.5, 33.8], "the same from η of 0.2 to 0.6 eV, µΩ·cm": 34.8, "the same for the perfect crystal, which should give zero, µΩ·cm": 0.3, "states at the Fermi level, per eV and atom": 0.45, "the perfect crystal's states there": 0.31}}, "the methods' range, as % of their mean": 15, "the resistivity over the number of defects for each 100 of all the sites, µΩ·cm": {"r²SCAN": 3.1, "PBEsol": 2.7, "LDA": 2.7}, "each element's rough share of the states at the Fermi level within the atoms' spheres, in r²SCAN, %": {"Sc": 26, "Al": 20, "Ta": 54}, "the relaxed cells, in PBEsol": {"density, g/cm³": 4.88, "the perfect crystal's density, g/cm³": 3.09, "swelling over the perfect crystal with as many sites, % by volume (unsure by 0.5 points or more)": -4.0, "the largest principal strain of any cell against the perfect crystal, at equal volumes, % (unsure by up to 2 points)": 0.2, "rms move of the atoms from their sites, Å": 0.04, "shortest and typical distance from an atom of the first element to the nearest of the second, Å": {"Ta–Ta": [3.95, 4.01], "Ta–Sc": [3.95, 3.99], "Ta–Al": [2.76, 2.79], "Sc–Sc": [3.98, 4.0], "Sc–Al": [2.82, 2.84], "Al–Al": [2.75, 2.81]}}, "the first cell": {"vectors, Å": [[0.0, 8.053, -12.073], [-0.006, 12.08, 8.049], [16.063, -0.006, -0.003]], "atoms, Å": [["Al", 16.06, 10.09, -10.04], ["Al", 2.03, 8.05, -10.05], ["Al", 2.03, 2.02, 0.02], ["Al", 16.05, 6.06, -2.0], ["Al", 2.02, 4.04, -2.01], ["Al", 2.03, 6.07, -4.02], ["Al", 16.03, 6.03, 2.02], ["Al", 2.0, 4.04, 2.04], ["Al", 2.0, 6.06, 0.01], ["Al", 16.05, 10.09, -6.05], ["Al", 2.04, 8.07, -6.04], ["Al", 2.02, 10.07, -8.04], ["Al", 16.06, 10.05, -1.97], ["Al", 2.01, 8.07, -2.0], ["Al", 2.02, 10.06, -4.01], ["Al", 16.06, 10.04, 1.97], ["Al", 2.0, 8.06, 2.0], ["Al", 2.01, 10.07, 0.0], ["Al", 16.05, 10.05, 6.03], ["Al", 2.03, 16.1, -6.04], ["Al", 2.02, 10.05, 4.0], ["Al", 16.02, 14.07, -6.05], ["Al", 2.0, 12.09, -6.04], ["Al", 2.01, 6.05, 4.02], ["Al", 16.02, 14.09, -1.95], ["Al", 2.02, 12.07, -1.97], ["Al", 2.01, 14.1, -4.0], ["Al", 16.05, 14.08, 1.95], ["Al", 2.02, 12.07, 1.97], ["Al", 2.0, 14.08, -0.01], ["Al", 16.06, 2.0, -2.02], ["Al", 2.01, 12.06, 6.04], ["Al", 2.01, 14.08, 3.99], ["Al", 16.05, 18.09, -2.0], ["Al", 2.01, 16.09, -2.0], ["Al", 2.03, 18.09, -4.01], ["Al", 0.01, 6.04, -6.05], ["Al", 2.01, 16.1, 2.0], ["Al", 2.03, 6.05, -8.05], ["Al", 4.07, 10.06, -10.04], ["Al", 6.08, 8.06, -10.04], ["Al", 6.11, 2.0, 0.01], ["Al", 4.03, 6.06, -2.03], ["Al", 6.09, 4.02, -2.02], ["Al", 6.03, 6.06, -4.05], ["Al", 4.03, 6.06, 2.04], ["Al", 6.07, 4.02, 2.04], ["Al", 6.04, 6.05, 0.02], ["Al", 4.05, 10.03, -6.04], ["Al", 6.02, 8.07, -6.07], ["Al", 6.08, 10.03, -8.06], ["Al", 4.02, 10.08, -2.0], ["Al", 6.03, 8.07, -2.03], ["Al", 6.03, 10.07, -4.04], ["Al", 4.03, 10.07, 2.01], ["Al", 6.04, 8.07, 2.05], ["Al", 6.03, 10.1, 0.01], ["Al", 4.04, 10.02, 6.04], ["Al", 6.02, 16.1, -6.06], ["Al", 6.05, 10.03, 4.03], ["Al", 4.03, 14.14, -6.04], ["Al", 6.05, 12.09, -6.04], ["Al", 6.05, 6.07, 4.04], ["Al", 4.02, 14.08, -2.0], ["Al", 6.04, 12.08, -2.02], ["Al", 6.03, 14.09, -4.04], ["Al", 4.04, 14.07, 2.0], ["Al", 6.07, 12.06, 2.01], ["Al", 6.03, 14.06, -0.01], ["Al", 4.08, 2.01, -2.01], ["Al", 6.08, 12.07, 6.04], ["Al", 6.09, 14.09, 4.03], ["Al", 4.03, 18.12, -2.01], ["Al", 6.02, 16.09, -2.03], ["Al", 6.03, 18.09, -4.04], ["Al", 4.03, 6.09, -6.04], ["Al", 6.05, 4.03, -6.04], ["Al", 6.03, 6.08, -8.05], ["Al", 8.04, 10.07, -10.07], ["Al", 9.99, 8.08, -10.08], ["Al", 9.96, 2.05, 0.01], ["Al", 8.03, 6.01, -2.02], ["Al", 9.98, 4.01, -1.98], ["Al", 10.02, 6.03, -4.03], ["Al", 8.06, 6.03, 2.06], ["Al", 10.01, 4.03, 2.02], ["Al", 10.03, 6.01, 0.03], ["Al", 8.03, 10.09, -6.08], ["Al", 10.02, 8.09, -6.06], ["Al", 9.99, 10.12, -8.07], ["Al", 8.03, 10.11, -2.03], ["Al", 10.03, 8.07, -2.01], ["Al", 10.02, 10.12, -4.04], ["Al", 8.03, 10.08, 2.04], ["Al", 10.03, 8.03, 2.05], ["Al", 10.02, 10.09, 0.0], ["Al", 8.04, 10.04, 6.02], ["Al", 10.06, 16.06, -6.06], ["Al", 10.02, 10.04, 4.03], ["Al", 8.07, 14.09, -6.06], ["Al", 10.05, 12.1, -6.05], ["Al", 10.06, 14.07, -8.04], ["Al", 8.06, 14.04, -2.03], ["Al", 10.05, 12.1, -2.03], ["Al", 10.07, 14.04, -4.04], ["Al", 8.04, 14.06, 2.03], ["Al", 10.0, 12.07, 2.0], ["Al", 10.05, 14.05, -0.02], ["Al", 8.05, 2.04, -1.99], ["Al", 9.99, 12.08, 6.04], ["Al", 9.97, 14.1, 4.04], ["Al", 8.03, 18.13, -2.03], ["Al", 10.06, 16.05, -2.02], ["Al", 10.03, 18.1, -4.05], ["Al", 8.02, 6.05, -6.06], ["Al", 10.0, 16.08, 1.99], ["Al", 10.03, 6.04, -8.07], ["Al", 11.99, 10.1, -10.08], ["Al", 14.04, 8.05, -10.06], ["Al", 14.03, 2.02, 0.01], ["Al", 12.02, 6.02, -2.0], ["Al", 14.03, 4.03, -2.01], ["Al", 14.04, 6.04, -4.04], ["Al", 12.02, 6.01, 2.05], ["Al", 14.03, 4.04, 2.03], ["Al", 14.03, 6.04, 0.03], ["Al", 12.01, 10.11, -6.05], ["Al", 14.03, 8.07, -6.05], ["Al", 14.05, 10.11, -8.05], ["Al", 12.03, 10.1, -2.0], ["Al", 14.05, 8.06, -1.99], ["Al", 14.04, 10.08, -4.01], ["Al", 12.02, 10.06, 2.01], ["Al", 14.03, 8.03, 2.01], ["Al", 14.05, 10.07, 0.0], ["Al", 12.01, 10.03, 6.03], ["Al", 13.99, 16.06, -6.04], ["Al", 14.02, 10.05, 4.0], ["Al", 12.02, 14.07, -6.06], ["Al", 14.01, 12.1, -6.06], ["Al", 14.0, 14.06, -8.05], ["Al", 12.03, 14.06, -1.99], ["Al", 14.01, 12.1, -1.96], ["Al", 13.99, 14.08, -4.0], ["Al", 12.02, 14.09, 1.95], ["Al", 14.04, 12.08, 1.96], ["Al", 14.02, 14.1, -0.02], ["Al", 11.98, 2.02, -2.0], ["Al", 14.03, 12.06, 6.03], ["Al", 14.04, 14.08, 3.97], ["Al", 12.02, 18.08, -2.01], ["Al", 14.0, 16.06, -1.97], ["Al", 14.02, 18.09, -4.01], ["Al", 12.03, 6.03, -6.06], ["Al", 14.04, 16.08, 1.94], ["Al", 14.04, 5.99, -8.06], ["Sc", 16.05, 20.11, -4.01], ["Sc", 16.06, 4.02, -4.04], ["Sc", 0.0, 4.03, 0.0], ["Sc", 16.05, 8.04, -8.05], ["Sc", 16.04, 8.07, -4.04], ["Sc", 16.04, 8.05, 4.02], ["Sc", 0.0, 12.09, -4.0], ["Sc", 16.05, 12.06, 4.0], ["Sc", 16.04, 16.07, -4.02], ["Sc", 4.05, 0.0, 0.0], ["Sc", 4.03, 4.02, -4.04], ["Sc", 4.04, 4.03, 0.02], ["Sc", 4.05, 8.05, 0.01], ["Sc", 4.04, 12.09, -8.04], ["Sc", 4.01, 12.08, -4.04], ["Sc", 4.03, 12.08, 4.03], ["Sc", 4.04, 16.1, 0.01], ["Sc", 8.04, 8.07, -4.03], ["Sc", 8.03, 8.06, -0.01], ["Sc", 8.04, 16.08, -4.02], ["Sc", 8.02, 16.1, -0.03], ["Sc", 12.02, 8.05, -12.07], ["Sc", 12.03, 4.01, -4.05], ["Sc", 12.03, 8.07, -8.07], ["Sc", 12.02, 8.06, -4.03], ["Sc", 12.01, 8.05, 0.0], ["Sc", 12.02, 12.09, 4.02], ["Ta", 16.04, 8.03, 0.0], ["Ta", 0.03, 12.08, -8.02], ["Ta", 0.02, 12.05, 0.0], ["Ta", 0.04, 16.14, 0.0], ["Ta", 4.01, 8.06, -8.06], ["Ta", 4.02, 8.07, -4.0], ["Ta", 4.01, 8.05, 4.0], ["Ta", 4.04, 12.09, 0.01], ["Ta", 4.01, 16.09, -3.99], ["Ta", 8.04, 20.05, -4.04], ["Ta", 8.02, 4.06, -4.09], ["Ta", 7.99, 4.1, 0.03], ["Ta", 8.07, 8.01, -8.06], ["Ta", 8.05, 8.06, 4.01], ["Ta", 8.0, 12.11, -8.01], ["Ta", 7.99, 12.09, -4.06], ["Ta", 8.01, 12.07, -0.02], ["Ta", 8.04, 12.05, 4.05], ["Ta", 12.04, 4.02, -0.02], ["Ta", 12.03, 8.1, 4.0], ["Ta", 12.06, 12.04, -8.08], ["Ta", 12.06, 12.04, -4.03], ["Ta", 12.01, 12.02, 0.04], ["Ta", 12.03, 16.12, -4.02], ["Ta", 11.97, 16.14, 0.01]]}, "run_times": ["relaxations with the learned potential PET-MAD, and not DFT, 4 runs (208 atoms): 38 to 47 s each on 4 vCPUs (AMD EPYC, Intel Xeon).", "PBEsol relaxation, in VASP, 4 runs (208 atoms): 578 to 1,468 s each on 32 vCPUs (AMD EPYC, Intel Xeon).", "r²SCAN single point with optical matrix elements, in VASP, 6 runs (208 atoms): 1,220 to 3,459 s each on 32 vCPUs (AMD EPYC, Intel Xeon).", "PBEsol single point with optical matrix elements, in VASP, 6 runs (208 atoms): 920 to 2,289 s each on 32 vCPUs (AMD EPYC, Intel Xeon).", "LDA single point with optical matrix elements, in VASP, 6 runs (208 atoms): 1,207 to 2,008 s each on 32 vCPUs (AMD EPYC, Intel Xeon)."]}